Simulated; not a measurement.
{"formula": "C2H2CdClN3", "space_group": "C2/c", "property": "refractive index and optical absorption", "method": {"name": "r²SCAN+rVV10 by independent particles, moved to HSE06's gap, without excitons, local fields, phonons or spin–orbit coupling", "program": "dft", "known_error": "In our tests on 54 crystals with direct gaps over 1.2 eV, it missed the refractive index measured below the gap by 3% on average, while Abbe numbers were about a quarter too high, and absorption near the edge was often only half the measured."}, "notes": ["The onsets rest on HSE06's gap, which is too narrow in such halides, and leave out excitons, which lower a real edge and so take back part of that error. In our tests on five, that gap lay from 1.5 eV under the measured edge of absorption to 0.3 above it.", "The remaining notes are on the crystal's structure and ground state.", "The gap in r²SCAN+rVV10 is typically 20 to 30% too narrow, by our tests."], "structure": {"cell": {"a": 8.71, "b": 13.616, "c": 11.737, "beta": 93.35}, "sites": [["Cd", "4e", 0, 0.1278, 0.25], ["Cd", "8f", 0.1568, 0.2151, 0.6454], ["C", "8f", 0.0752, 0.4515, 0.2721], ["C", "8f", 0.1198, 0.3503, 0.9868], ["C", "8f", 0.2369, 0.1142, 0.036], ["N", "4e", 0, 0.301, 0.25], ["N", "8f", 0.0681, 0.2978, 0.8954], ["N", "8f", 0.1179, 0.357, 0.2853], ["N", "8f", 0.1735, 0.3013, 0.8186], ["N", "8f", 0.2074, 0.1456, 0.1413], ["H", "8f", 0.0522, 0.3592, 0.0599], ["H", "8f", 0.1526, 0.4891, 0.7939], ["H", "8f", 0.1572, 0.0693, 0.9854], ["Cl", "4e", 0, 0.9294, 0.25], ["Cl", "8f", 0.184, 0.133, 0.4424]], "relaxed_in": "r²SCAN+rVV10", "starting_structure": "a measured one from the Crystallography Open Database"}, "values": {"refractive_index_at_long_wavelengths": 1.8, "electronic_permittivity": 3.25, "refractive_index_at_589_nm": 1.83, "refractive_index_at_589_nm_by_polarisation": {"along b": 1.82, "nearly perpendicular to the ab plane": 1.84, "at 6° from a": 1.85}, "birefringence_at_long_wavelengths": 0.035, "birefringence_at_589_nm": 0.035, "abbe_number": 36, "onset_of_direct_absorption_at_1_per_μm_eV": 5.65, "onset_above_band_gap_eV": 0.62, "onset_of_direct_absorption_at_10_per_μm_eV": 5.84, "direct_absorption_at_589_nm_per_μm": 0, "efficiency_of_an_ideal_solar_cell_0.5_μm_thick_by_direct_absorption_percent": 0.0}, "ground_state": {"method": "r²SCAN+rVV10", "program": "dft", "energy_above_hull_meV_per_atom": 197, "magnetic_order": "none"}, "notes_on_the_results": {"notes": ["Every transition is moved up by 0.76 eV, which makes the least direct gap 5.23 eV, as in HSE06. The band gap in HSE06 is 5.04 eV, and without phonons nothing is absorbed between the two.", "The transition across r²SCAN+rVV10's least direct gap, at Γ, is forbidden or nearly so: its Kane energy 2|p|²/m is under 0.01 eV. The first transition at that point whose mean Kane energy is 1 eV or more lies 0.89 eV higher.", "Direct absorption that is under 1 per μm, but can still matter in a thick piece, begins at the least direct gap of 5.23 eV.", "Some polarisation reaches 1 per μm at 5.59 eV, and at 5.78 eV all of them do, a spread of 0.20 eV. The first polarisation lies along b and the last along a, 90° apart.", "Up to 12 eV, the mean ε₂, smoothed by 0.1 eV, has peaks of 3.7 at 6.3 eV, 4.0 at 7.6 eV and 3.4 at 8.7 eV."]}, "run_times": {"this_property": ["HSE06 single point with band energies (54 atoms, 12 k-points, bands at 3 k-points): 38 s on 32 vCPUs (AMD EPYC).", "r²SCAN+rVV10 single point with independent-particle optics (54 atoms, 24 k-points, 12-point k-mesh for the optics, 309 bands, k·p interpolation between the k-points): 54 s on 16 vCPUs (AMD EPYC).", "r²SCAN+rVV10 single point with independent-particle optics (54 atoms, 24 k-points, 1 k-point for the optics, 90 empty bands): 37 s on 16 vCPUs (AMD EPYC).", "Together these used 45 vCPU-minutes."]}}